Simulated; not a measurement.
{"material": "amorphous SiO₂/largely crystalline HfO₂ with an oxide layer of 50% Ce and 50% Li", "family": "dipole layers between amorphous silica and largely crystalline hafnia", "design": {"dopant": "Li", "codopant": "Ce", "share": 50}, "added_cations_1e14_per_cm2": {"Ce": 3.63, "Li": 3.63}, "method": "Learned potentials made this structure. NEP89 quenched the two films, and PET-MAD relaxed them, and then, with every mass set to 25 u, melted the middle of the stack at 5000 K, held it at 3200 K for 4.5 ps, cooled it to 1400 K in 9 ps and then to 100 K, and relaxed it. r²SCAN at 500 eV (PAW, Γ point, dipole correction) then relaxed it for up to 12 steps, towards 0.12 eV/Å. Atoms tagged 0 stayed where the potentials put them, and those tagged 2 moved as one body. The undoped stacks' and crystalline oxides' values were calculated beforehand in the DFT code, with the same PAW files. A threshold shift is the vacuum step of a blank, which is the same stack with a layer of HfO₂, less this stack's.", "check_against_measurements": "This method missed its check: for six elements, differences between mean shifts were 0.32 V off, where 0.25 was allowed and predicting no change gives 0.44. That supports a large change's direction, and not its size. The other quantities are unchecked. No measured shift was compared for Ce. No measured shift was compared for Li.", "limits": "There is no silicon channel, gate metal or fixed charge, and the layer was put at the interface by hand. The potentials have no explicit long-range electrostatics. PET-MAD's energies favour large dipoles more than r²SCAN's do, so it probably exaggerates differences between layers. The slab's free faces can set its gap. The melt's height is fixed by an assumed volume for each oxide, which the added thickness mostly repeats.", "note": "This is one small glass. Its step scatters from glass to glass by 0.6 to 1.2 V, depending on the layer, so only the mean of many is a prediction. A state's shares are as the DFT code divides it among the atoms, and another division would give other shares.", "zero_of_the_shifts": "The blank only adds HfO₂ to HfO₂, which should shift nothing, yet its vacuum step lies 0.26 ± 0.05 V from that of the stack with no layer, for an unknown cause. So the zero of these shifts is unsure by about that much, and those from the blank were mostly more negative than the measured ones.", "threshold_shift_of_all_cells_V": {"mean": -0.729, "standard_error": 0.064, "cells": 121, "mean_from_the_stack_with_no_layer": -0.467}, "r2SCAN": {"vacuum_step_hafnia_less_silica_eV": 0.306, "slab_gap_eV": 1.093, "highest_filled_state_shares": {"O": 0.94, "Si": 0.0, "Hf": 0.04, "Ce": 0.0, "Li": 0.01}, "lowest_empty_state_shares": {"O": 0.04, "Si": 0.0, "Hf": 0.0, "Ce": 0.96, "Li": 0.0}, "threshold_shift_V": -0.76, "largest_force_left_eV_per_angstrom": 0.115, "dopants": {"Ce": {"effective_coordination_number": 5.08, "oxygen_bond_angstrom": 2.236, "share_of_its_oxygens_on_Si": 0.74, "share_of_its_oxygens_on_Hf": 0.32}, "Li": {"effective_coordination_number": 3.33, "oxygen_bond_angstrom": 1.955, "share_of_its_oxygens_on_Si": 0.5, "share_of_its_oxygens_on_Hf": 0.64}}, "Si_O_Si_bridges": 39, "oxygens_on_one_Si": 19, "O_O_bonds": 0}, "structure_from_the_learned_potentials": {"cell_angstrom": [10.5, 10.5, 29.0], "elements": "O O Si Si Si O O O Si O O Si O O Si O Si O Si Si O O O O O Si O Si O O O O Si O Si Si O O Si O O O O Si O O O O O O Si O O Si O O O O O O Si O Si O Si Si O O O Si Si O O O O O O O Hf O O Hf O Hf O Hf Hf O Hf O Hf Hf O O Hf O O O Hf O O O O O O Hf O O Hf O O Hf O O Hf O Hf O Hf O Hf Hf Hf O Hf O Hf O O O Hf O O O O O O O O O Hf O O Hf Ce Li Li O O O O Li O O O O Ce O Li Ce Ce O", "tags": "111000111001100110111010000111100000001000100111101011110011111010111000221111211121221112211211222122211221112111112111122122111212121122111112111111111111111111", "positions_angstrom": [[5.74, 0.142, 11.215], [9.413, 2.316, 12.698], [1.356, 7.698, 10.798], [5.177, 0.056, 7.053], [10.236, 8.836, 7.439], [8.065, 0.122, 8.752], [7.023, 4.619, 13.141], [1.896, 9.167, 10.151], [4.974, 9.849, 12.546], [1.141, 4.42, 7.833], [4.697, 5.555, 5.872], [9.471, 6.094, 15.539], [10.329, 1.539, 15.224], [2.021, 5.082, 5.468], [1.091, 3.98, 6.266], [2.144, 7.261, 12.124], [7.296, 6.223, 13.386], [6.965, 6.523, 7.016], [9.048, 10.033, 9.869], [4.811, 4.065, 9.515], [5.583, 2.474, 12.378], [5.476, 10.496, 8.616], [8.282, 6.783, 9.442], [4.266, 1.364, 6.654], [8.49, 2.088, 7.023], [3.159, 6.142, 5.998], [2.283, 10.496, 5.682], [5.006, 0.849, 9.911], [9.383, 0.669, 10.972], [1.034, 1.267, 10.443], [5.629, 4.636, 10.798], [9.384, 10.019, 6.643], [2.674, 8.983, 6.196], [4.204, 9.258, 6.774], [2.622, 1.268, 6.666], [8.585, 3.684, 6.68], [8.774, 4.814, 7.86], [2.877, 6.382, 7.586], [2.059, 0.271, 9.743], [6.706, 0.15, 6.447], [2.934, 7.616, 5.314], [1.292, 8.655, 7.028], [9.025, 10.134, 13.869], [8.154, 0.487, 7.174], [1.854, 2.555, 6.088], [8.148, 9.021, 10.764], [3.231, 4.514, 9.437], [8.359, 6.73, 14.501], [3.657, 2.459, 14.965], [9.471, 7.399, 7.246], [5.683, 4.08, 12.341], [7.084, 4.106, 6.089], [3.718, 8.256, 15.158], [0.243, 1.636, 11.868], [5.089, 2.436, 9.562], [7.855, 6.748, 11.978], [10.009, 3.853, 5.833], [5.543, 4.683, 8.236], [9.671, 10.482, 18.049], [1.4, 6.502, 9.658], [8.684, 7.478, 10.846], [5.929, 6.867, 13.9], [10.472, 0.182, 14.333], [2.164, 1.002, 8.226], [3.836, 3.731, 16.012], [2.068, 5.464, 8.649], [0.839, 0.51, 12.965], [3.487, 0.65, 10.42], [6.22, 9.972, 13.638], [8.352, 6.4, 7.878], [6.032, 5.204, 6.762], [10.206, 9.215, 9.02], [9.335, 3.284, 22.041], [1.829, 10.145, 21.422], [3.118, 3.151, 17.4], [4.129, 0.17, 16.931], [3.827, 0.259, 13.267], [1.311, 2.896, 12.242], [3.271, 8.545, 21.871], [0.045, 2.882, 18.008], [8.231, 3.157, 16.631], [6.861, 4.321, 17.656], [9.913, 8.628, 23.686], [5.816, 3.649, 20.764], [1.859, 1.55, 23.347], [3.04, 1.508, 21.684], [7.583, 9.557, 17.989], [4.972, 5.678, 20.849], [9.084, 2.958, 14.809], [4.088, 3.327, 21.837], [8.646, 1.365, 21.836], [0.489, 0.083, 19.726], [0.895, 9.703, 15.23], [6.77, 4.701, 22.582], [5.91, 0.023, 20.719], [4.756, 6.801, 18.015], [9.726, 6.978, 21.8], [7.172, 7.691, 23.612], [5.897, 6.565, 22.66], [0.235, 7.053, 15.817], [9.84, 10.12, 21.546], [1.464, 3.5, 21.548], [1.94, 8.596, 23.501], [6.655, 1.989, 21.485], [2.242, 7.816, 17.422], [0.586, 6.871, 23.261], [1.683, 6.76, 21.562], [1.916, 1.707, 19.886], [5.878, 7.278, 19.667], [2.482, 5.067, 19.77], [1.852, 4.975, 23.57], [3.166, 1.349, 18.288], [7.249, 0.895, 17.054], [7.944, 8.271, 19.57], [0.466, 8.861, 17.014], [4.46, 1.274, 19.852], [8.679, 5.188, 21.802], [7.631, 3.286, 19.232], [0.668, 3.946, 19.474], [7.35, 1.912, 14.383], [1.848, 7.035, 19.294], [2.983, 5.121, 21.862], [0.471, 3.333, 23.242], [6.231, 9.047, 16.39], [8.342, 8.488, 22.207], [9.855, 1.368, 23.529], [4.333, 8.517, 17.072], [9.531, 5.029, 20.012], [8.985, 8.244, 17.195], [7.339, 10.281, 22.205], [9.097, 6.704, 18.639], [9.876, 5.159, 23.582], [1.732, 10.379, 18.094], [5.356, 8.336, 21.424], [7.36, 6.76, 21.264], [3.281, 8.238, 19.935], [3.901, 6.711, 22.922], [4.267, 10.469, 22.109], [5.635, 9.231, 18.92], [7.544, 0.484, 19.545], [8.76, 1.916, 18.275], [0.555, 5.753, 18.287], [7.182, 5.955, 18.816], [0.647, 10.218, 23.135], [3.742, 6.797, 13.581], [1.718, 6.042, 16.404], [3.887, 4.923, 18.492], [8.608, 5.7, 16.886], [5.47, 3.687, 16.238], [3.216, 5.153, 15.589], [10.256, 7.649, 11.176], [2.667, 9.725, 14.47], [0.267, 8.297, 19.224], [5.289, 3.895, 18.892], [9.819, 1.713, 20.144], [4.533, 8.386, 12.193], [3.2, 2.377, 12.867], [4.25, 4.571, 12.954], [6.932, 8.414, 14.769], [7.689, 0.818, 12.576], [5.76, 0.938, 15.603], [9.938, 4.721, 14.813]]}, "structure_after_r2SCAN": {"cell_angstrom": [10.5, 10.5, 29.0], "elements": "O O Si Si Si O O O Si O O Si O O Si O Si O Si Si O O O O O Si O Si O O O O Si O Si Si O O Si O O O O Si O O O O O O Si O O Si O O O O O O Si O Si O Si Si O O O Si Si O O O O O O O Hf O O Hf O Hf O Hf Hf O Hf O Hf Hf O O Hf O O O Hf O O O O O O Hf O O Hf O O Hf O O Hf O Hf O Hf O Hf Hf Hf O Hf O Hf O O O Hf O O O O O O O O O Hf O O Hf Ce Li Li O O O O Li O O O O Ce O Li Ce Ce O", "tags": "111000111001100110111010000111100000001000100111101011110011111010111000221111211121221112211211222122211221112111112111122122111212121122111112111111111111111111", "positions_angstrom": [[5.695, 0.167, 11.207], [9.292, 2.424, 12.59], [1.283, 7.706, 10.785], [5.177, 0.056, 7.053], [10.236, 8.836, 7.439], [8.065, 0.122, 8.752], [6.914, 4.66, 13.18], [1.836, 9.19, 10.179], [4.883, 9.902, 12.533], [1.141, 4.42, 7.833], [4.697, 5.555, 5.872], [9.27, 6.27, 15.464], [10.15, 1.77, 15.164], [2.021, 5.082, 5.468], [1.091, 3.98, 6.266], [2.006, 7.271, 12.141], [7.15, 6.294, 13.34], [6.965, 6.523, 7.016], [9.05, 10.039, 9.869], [4.803, 4.072, 9.511], [5.464, 2.511, 12.372], [5.476, 10.496, 8.616], [8.215, 6.804, 9.421], [4.266, 1.364, 6.654], [8.49, 2.088, 7.023], [3.159, 6.142, 5.998], [2.283, 10.496, 5.682], [4.974, 0.857, 9.897], [9.395, 0.692, 10.948], [1.043, 1.329, 10.437], [5.606, 4.642, 10.8], [9.384, 10.019, 6.643], [2.674, 8.983, 6.196], [4.204, 9.258, 6.774], [2.622, 1.268, 6.666], [8.585, 3.684, 6.68], [8.774, 4.814, 7.86], [2.877, 6.382, 7.586], [2.024, 0.286, 9.747], [6.706, 0.15, 6.447], [2.934, 7.616, 5.314], [1.292, 8.655, 7.028], [9.012, 10.268, 13.795], [8.154, 0.487, 7.174], [1.854, 2.555, 6.088], [8.125, 9.049, 10.762], [3.222, 4.515, 9.433], [8.151, 6.922, 14.446], [3.443, 2.613, 14.848], [9.471, 7.399, 7.246], [5.58, 4.112, 12.353], [7.084, 4.106, 6.089], [3.551, 8.383, 15.136], [0.149, 1.75, 11.801], [5.065, 2.44, 9.536], [7.738, 6.742, 11.918], [10.009, 3.853, 5.833], [5.543, 4.683, 8.236], [9.43, 10.666, 17.949], [1.404, 6.519, 9.644], [8.608, 7.486, 10.828], [5.755, 6.907, 13.8], [10.404, 0.405, 14.318], [2.164, 1.002, 8.226], [3.604, 3.9, 15.886], [2.068, 5.464, 8.649], [0.816, 0.734, 12.972], [3.462, 0.641, 10.406], [6.155, 9.966, 13.589], [8.352, 6.4, 7.878], [6.032, 5.204, 6.762], [10.206, 9.215, 9.02], [9.068, 3.465, 21.934], [1.562, 10.326, 21.316], [2.876, 3.335, 17.26], [3.892, 0.37, 16.847], [3.811, 0.379, 13.293], [1.184, 3.068, 12.108], [3.005, 8.726, 21.764], [-0.211, 3.071, 17.895], [7.98, 3.331, 16.495], [6.606, 4.504, 17.555], [9.647, 8.809, 23.579], [5.544, 3.823, 20.668], [1.593, 1.731, 23.24], [2.774, 1.689, 21.578], [7.341, 9.733, 17.907], [4.708, 5.856, 20.739], [8.852, 3.138, 14.716], [3.822, 3.508, 21.73], [8.38, 1.546, 21.73], [0.225, 0.27, 19.638], [0.805, 9.935, 15.23], [6.504, 4.882, 22.475], [5.645, 0.208, 20.626], [4.506, 6.956, 17.925], [9.459, 7.159, 21.693], [6.906, 7.872, 23.505], [5.63, 6.746, 22.554], [0.016, 7.253, 15.727], [9.573, 10.3, 21.439], [1.198, 3.681, 21.441], [1.674, 8.777, 23.394], [6.382, 2.162, 21.375], [1.994, 7.981, 17.353], [0.319, 7.052, 23.154], [1.416, 6.941, 21.455], [1.638, 1.924, 19.767], [5.637, 7.444, 19.588], [2.225, 5.232, 19.665], [1.586, 5.156, 23.463], [2.894, 1.548, 18.191], [7.003, 1.06, 16.931], [7.69, 8.458, 19.486], [0.224, 9.035, 16.951], [4.181, 1.447, 19.744], [8.413, 5.369, 21.695], [7.389, 3.461, 19.109], [0.412, 4.09, 19.39], [7.209, 1.941, 14.291], [1.567, 7.196, 19.237], [2.716, 5.302, 21.755], [0.205, 3.514, 23.135], [5.96, 9.254, 16.316], [8.076, 8.669, 22.1], [9.589, 1.549, 23.422], [4.02, 8.696, 17.102], [9.289, 5.206, 19.916], [8.729, 8.424, 17.102], [7.072, 10.462, 22.098], [8.852, 6.875, 18.553], [9.609, 5.34, 23.475], [1.504, 10.539, 18.03], [5.09, 8.517, 21.317], [7.093, 6.931, 21.153], [3.02, 8.422, 19.816], [3.635, 6.892, 22.816], [4.001, 10.65, 22.002], [5.371, 9.393, 18.817], [7.286, 0.664, 19.437], [8.517, 2.103, 18.158], [0.303, 5.947, 18.18], [6.933, 6.142, 18.693], [0.381, 10.399, 23.028], [3.56, 6.848, 13.613], [1.465, 6.217, 16.374], [3.657, 5.14, 18.421], [8.404, 5.862, 16.796], [5.224, 3.978, 16.097], [2.93, 5.296, 15.41], [10.181, 7.623, 11.133], [2.535, 9.838, 14.397], [0.0, 8.477, 19.13], [5.039, 4.061, 18.779], [9.563, 1.907, 20.034], [4.333, 8.482, 12.182], [3.046, 2.482, 12.776], [4.127, 4.617, 12.897], [6.652, 8.406, 14.792], [7.629, 0.842, 12.541], [5.538, 0.932, 15.478], [9.712, 4.906, 14.704]]}, "run_times": ["melt and quench of 2 cells with the learned potential PET-MAD, 64 runs (162 atoms): 2,129 to 5,358 s each on 4 vCPUs (AMD EPYC, Intel Xeon).", "r²SCAN relaxation, 128 runs (162 atoms): 332 to 5,263 s each on 16 vCPUs (AMD EPYC, Intel Xeon).", "HSE06 single point, 4 runs (162 atoms): 456 to 1,578 s each on 16 vCPUs (AMD EPYC, Intel Xeon)."]}